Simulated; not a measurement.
{"material": "anatase TiO₂ with 1 Mg for Ti and 2 interstitial H in 16 formula units, in the lowest arrangement found, stress-free", "wanted": "its permittivity, soft modes and gap, as a capacitor's dielectric", "series": ["anatase TiO₂ with 1 Mg for Ti in 16 formula units, made neutral, in the lowest arrangement found, stress-free: what makes it neutral changes", "anatase TiO₂ with n times 1 Mg for Ti and 2 interstitial H, in the lowest arrangement found, stress-free: the share changes", "anatase TiO₂ with 1 M for Ti and 2 interstitial H in 16 formula units, in the lowest arrangement found, stress-free: M changes"], "method": "Plane-wave PAW DFT in VASP 6.6.1 (a patched build, r10), at 0 K and without spin, in a neutral periodic cell, Ti₁₅MgH₂O₃₂. It has a cutoff of 600 eV, mostly the GW potentials, a correction for Pulay stress, and 4 k-points, moved a quarter of a step off Γ. The learned potential PET-MAD relaxed all 300 distinct arrangements of the added and missing atoms. It then searched for distortions from 222 shaken starts, and PBEsol relaxed its lowest 6 minima and went on from the lowest. The arrangements had two searches, of which the second and longer favoured symmetric ones, and replaced the first only if PBEsol put it 3 meV per formula unit lower. Each functional relaxed the atoms and the lattice itself, and went on downhill wherever a vibration at Γ was unstable, alone or with a strain, whose stiffness was taken from the learned potential. So only distortions with this cell's period were tried. Force constants are by central differences: along all 147 directions in PBEsol, and along the soft and polar ones (28 in r²SCAN+rVV10 and 31 in the LDA) in the others, with PBEsol's between the rest. Optical permittivities and Born charges are by perturbation theory, which VASP doesn't have for meta-GGAs. So each permittivity that is labelled r²SCAN+rVV10 has that functional's structure and forces, but PBEsol's optical part and Born charges on that structure. For fields of 1 MV/cm, the atoms are relaxed at fixed strain under the field's forces on their zero-field Born charges, with the symmetry that the field leaves. Gaps are on a finer mesh through Γ. A hybrid's is for the r²SCAN+rVV10 structure, as PBEsol's gap there plus the hybrid's change from it on a coarse mesh. The dielectric-dependent hybrid is PBE0 with its share of exact exchange set to 1 over PBEsol's mean optical permittivity there.", "definitions": "Permittivities are relative and at fixed strain, for one domain with classical ions at 0 K, and have no part from moving walls, hopping defects or carriers. a, b and c are the conventional axes of the ideal anatase structure, as this cell deforms them. Where it shears them, values along a, b and c are along the three perpendicular directions that lie nearest to them. A mean is a third of the trace. A numerical range is for every force constant being 0.1 eV/Å² stiffer or softer, and a permittivity is given as over a value where a direction that carries a dipole is too flat to resolve. The permittivity between two fields is the change in electric displacement over the change in field, each applied to the relaxed cell. An axis's soft mode is the lowest transverse vibration that gives at least a tenth of the ions' permittivity along it, or else the one that gives most. Where several give about a tenth, a slight change in the forces can change which that is. A negative frequency is an imaginary one. A polar distortion is one that allows a polarisation which the ions on their ideal sites wouldn't, and may be only a dopant's off-centring. Shifts are from the nearest ideal sites, less the anions' mean shift. Their polarisation has no part from the electrons, and includes that of the atoms that move around a dopant or vacancy, which isn't ferroelectricity. Space groups hold within 0.012 Å, and coordinations are Hoppe's effective ones. A cell's framework is the bonds of the cations on Ti's sites, up to 1.3 times each one's mean length. The cell counts as its phase while it keeps most of the ideal framework's bonds, gains few others, and keeps roughly its shape, so it may be tilted, distorted, or rebuilt around a dopant.", "known_errors": ["Against measurements, where the first method is judged by marks that were set beforehand. In these checks alone, a cell with any polar distortion counts as having a 1/ε of 0, since none of the measured crystals is ferroelectric.", "1/ε of rutile, anatase, SnO₂ and GeO₂ at room temperature, in r²SCAN+rVV10, PBEsol and the LDA: 7 values are off by a mean 27%, 31% and 21%, or with signs −23%, −31% and −19% (mark 20%). That misses.", "1/ε of rutile, titanates and BaZrO₃ under 50 K, in r²SCAN+rVV10, PBEsol and the LDA: 6 values are off by a mean 32%, 49% and 31%, or with signs −27%, −49% and −2.7% (mark 20%). That misses.", "1/ε between undoped oxides or their axes, in r²SCAN+rVV10, PBEsol and the LDA: 20 changes are off by 23%, 24% and 26% of their mean size (mark 50%); the sign is right in 20, 20 and 20 of 20 (mark 80%). That passes. Scored again afterwards, with each polar cell's own permittivity: 20 changes are off by 24%, 26% and 26% of their mean size; the sign is right in 20, 19 and 20 of 20.", "1/ε with doping or alloying, in rutile, perovskites and MgO, where Al in rutile has only a sign, in r²SCAN+rVV10, PBEsol and the LDA: 7 changes are off by 132%, 122% and 136% of their mean size (mark 50%); the sign is right in 8, 5 and 7 of 10 (mark 80%). That misses. Scored again afterwards, with each polar cell's own permittivity: 7 changes are off by 62%, 72% and 63% of their mean size; the sign is right in 8, 6 and 7 of 10.", "SrTiO₃'s permittivity between ±1 MV/cm at room temperature, from a fit that is probably extrapolated, and which of two directions in rutile a field lowers more, in r²SCAN+rVV10, PBEsol and the LDA: 1 value is off by 39%, 54% and 17%, or with signs 39%, 54% and 17% (mark 30%); the sign is right in 1, 1 and 1 of 1 (mark 100%). That misses.", "Undoped oxides' soft modes at room temperature, in r²SCAN+rVV10, PBEsol and the LDA: 11 values are off by a mean 17%, 27% and 15%, or with signs −14%, −27% and −9% (mark 15%). That misses.", "Undoped oxides' lattice constants at room temperature, in r²SCAN+rVV10, PBEsol and the LDA: 12 values are off by a mean 0.2%, 0.3% and 1.2%, or with signs −0.2%, −0.3% and −1.2% (mark 0.5%). That passes.", "Undoped oxides' optical permittivity, which for the first method is PBEsol's on its structure, in r²SCAN+rVV10, PBEsol and the LDA: 7 values are off by a mean 15%, 16% and 15%, or with signs 15%, 16% and 15% (mark 10%). That misses.", "Undoped oxides' gaps, mostly optical ones, in HSE06, the dielectric-dependent hybrid, r²SCAN+rVV10, PBEsol and the LDA: 18 values are off by a mean 8%, 6%, 29%, 42% and 40%, or with signs −2.6%, 3.0%, −29%, −42% and −40% (mark 10%); 11 changes are off by 38%, 20%, 38%, 48% and 43% of their mean size (mark 50%); the sign is right in 10, 11, 10, 9 and 10 of 11 (mark 80%). That passes.", "A ferroelectric cell's permittivity is that of one frozen domain. So a dopant or strain that makes it more polar can lower it here, and yet raise it at room temperature, by bringing the Curie point nearer. No such permittivity has a check against measurements.", "A finer k-mesh moved a soft mode's force constant by up to 0.1 eV/Å² in rutile, anatase and SrTiO₃, which is about 3% of a permittivity of 100, and 30% of one of 1,000. Equivalent axes can differ by as much. Four cases were repeated whole on finer meshes, which moved their gaps by under 1%.", "In the first 63 repeats in Quantum ESPRESSO, with other potentials, PBEsol's 1/ε differed by a median 3%. Soft crystals differed more: KTaO₃'s permittivity was about 330 here and 2,500 there, and BaO's 109 and 75.", "A doped cell is one arrangement, and not an average over them. So the arrangement, and the cell's shape, can decide the sign of a change, and of a trend with the share.", "The learned potential slightly favours polar forms. Of the first 135 cells that were searched again from another seed, two ended lower, by 1 and 4 meV per formula unit. "], "static_permittivity_along_a_b_c": {"r²SCAN+rVV10": [59.2, 55.5, 24.7], "PBEsol": [64.8, 59.8, 26.1], "LDA": [49.1, 46.7, 24.1]}, "mean_static_permittivity": {"r²SCAN+rVV10": 46.4, "PBEsol": 50.2, "LDA": 40.0}, "optical_permittivity_along_a_b_c": {"PBEsol on the r²SCAN+rVV10 structure": [6.5, 6.48, 5.84], "PBEsol": [6.49, 6.47, 5.84], "LDA": [6.54, 6.52, 5.85]}, "along a (the most polarisable axis in PBEsol)": {"static_permittivity's_numerical_range": {"r²SCAN+rVV10": [57.9, 60.6], "PBEsol": [63.1, 66.7], "LDA": [48.4, 49.9]}, "permittivity_between_fields_of_±1_MV_per_cm": {"r²SCAN+rVV10": 57.8, "PBEsol": 62.2, "LDA": 48.8}, "polarisation_gained_in_each_field_uC_per_cm2": {"r²SCAN+rVV10": [5.0, 5.05], "PBEsol": [5.49, 5.35], "LDA": [4.24, 4.22]}, "energy_stored_in_each_field_J_per_cm3": {"r²SCAN+rVV10": [2.46, 2.48], "PBEsol": [2.69, 2.61], "LDA": [2.12, 2.1]}}, "soft_mode_along_a_b_c_per_cm": {"r²SCAN+rVV10": [260, 261, 330], "PBEsol": [248, 250, 319], "LDA": [256, 257, 339]}, "its_share_of_the_ions'_permittivity": {"r²SCAN+rVV10": [0.24, 0.3, 0.16], "PBEsol": [0.21, 0.27, 0.17], "LDA": [0.21, 0.25, 0.64]}, "the_cell's_lowest_and_highest_optical_vibration_per_cm": {"PBEsol": [72, 3334]}, "gap_eV": {"r²SCAN+rVV10": 2.53, "PBEsol": 2.16, "LDA": 2.15, "HSE06": 3.68, "dielectric-dependent hybrid": 3.58}, "dielectric-dependent_hybrid's_share_of_exact_exchange": 0.159, "space_group": {"r²SCAN+rVV10": "P1, whose arrangement is itself polar", "PBEsol": "P1, whose arrangement is itself polar", "LDA": "P1, whose arrangement is itself polar"}, "a_b_c_A": {"r²SCAN+rVV10": [3.779, 3.775, 9.568], "PBEsol": [3.772, 3.766, 9.613], "LDA": [3.739, 3.734, 9.527]}, "angles_deg": {"r²SCAN+rVV10": [89.8, 89.9, 90.0], "PBEsol": [89.8, 89.9, 90.0], "LDA": [89.8, 89.9, 90.0]}, "volume_per_formula_unit_A3": {"r²SCAN+rVV10": 34.12, "PBEsol": 34.14, "LDA": 33.25}, "mean_polar_shift_of_Ti_along_a_b_c_A": {"r²SCAN+rVV10": [-0.002, 0.018, -0.001], "PBEsol": [-0.003, 0.017, -0.002], "LDA": [-0.003, 0.015, -0.002]}, "polarisation_of_the_ions'_shifts_by_formal_charges_uC_per_cm2": {"r²SCAN+rVV10": 2.3, "PBEsol": 2.1, "LDA": 2.0}, "what_explains_them_in_r²SCAN+rVV10": {"by_element": {"Ti": {"mean_bond_A": 1.944, "shortest_bond_A": 1.8, "coordination": 5.9, "largest_shift_A": 0.13, "mean_PBEsol_born_charge_along_a_b_c_e": [6.35, 6.35, 5.44]}, "Mg": {"mean_bond_A": 2.015, "shortest_bond_A": 1.953, "coordination": 5.9, "largest_shift_A": 0.02, "mean_PBEsol_born_charge_along_a_b_c_e": [2.29, 2.27, 2.5]}, "O": {"largest_shift_A": 0.5, "mean_PBEsol_born_charge_along_a_b_c_e": [-3.09, -3.08, -2.66]}, "H": {"mean_bond_A": 0.977, "shortest_bond_A": 0.976, "coordination": 1.0, "largest_shift_A": 0.5, "mean_PBEsol_born_charge_along_a_b_c_e": [0.73, 0.57, 0.44]}}, "framework's_bonds": {"ideal": 96, "lost": 0, "new": 0}, "valence_edge": {"over_the_mean_potential_at_the_oxygen_cores_eV": 122.37, "elements'_shares": {"O": 0.97}}, "conduction_edge": {"over_the_mean_potential_at_the_oxygen_cores_eV": 124.91, "elements'_shares": {"Ti": 0.98}}}, "changes": {"from": "anatase TiO₂, stress-free", "1000 over the mean static permittivity": {"r²SCAN+rVV10": 0.5, "PBEsol": 0.6, "LDA": 2.6, "methods_agree_on_the_sign": "yes"}, "the permittivity between fields of ±1 MV/cm along the most polarisable axis": {"r²SCAN+rVV10": 0.5, "PBEsol": -0.4, "LDA": -4.3, "methods_agree_on_the_sign": "too close to tell"}, "the gap, in eV": {"r²SCAN+rVV10": -0.02, "PBEsol": 0.02, "LDA": 0.04, "HSE06": -0.01, "dielectric-dependent hybrid": 0.08, "methods_agree_on_the_sign": "too close to tell"}}, "r²SCAN+rVV10_structure": {"cell_A": [[7.559, 0.001, 0.009], [0.001, 7.549, 0.012], [0.012, 0.015, 9.568]], "fractional_positions": {"Ti": "0.9948 0.9998 0.9991; 0.2501 0.2508 0.5007; 0.0006 0.2527 0.2504; 0.2450 0.0004 0.7489; 0.9996 0.5021 0.0006; 0.2544 0.7536 0.4991; 0.0150 0.7543 0.2540; 0.2475 0.5017 0.7487; 0.4956 0.9952 0.9908; 0.7476 0.2555 0.4992; 0.4939 0.2632 0.2459; 0.7499 0.0043 0.7486; 0.4933 0.5067 0.0008; 0.7430 0.7514 0.5091; 0.7471 0.4985 0.7544", "Mg": "0.4967 0.7509 0.2501", "O": "0.9579 0.9986 0.2094; 0.2472 0.2518 0.7064; 0.9999 0.2506 0.4563; 0.2447 0.0036 0.9589; 0.2484 0.0025 0.5457; 0.9981 0.2494 0.0445; 0.2501 0.2212 0.2900; 0.9976 0.0017 0.7915; 0.0229 0.4996 0.2082; 0.2459 0.7511 0.7090; 0.9956 0.7577 0.4569; 0.2463 0.4977 0.9544; 0.2453 0.5020 0.5395; 0.0020 0.7516 0.0426; 0.2460 0.7779 0.2951; 0.9969 0.5004 0.7939; 0.5653 0.0027 0.2106; 0.7475 0.2509 0.7091; 0.4982 0.2547 0.4574; 0.7484 0.0022 0.9530; 0.7496 0.0040 0.5402; 0.4906 0.2456 0.0432; 0.7503 0.2839 0.2934; 0.4970 0.0013 0.7908; 0.4794 0.4958 0.2041; 0.7483 0.7516 0.7096; 0.5017 0.7536 0.4686; 0.7471 0.4995 0.9618; 0.7527 0.5002 0.5474; 0.4904 0.7538 0.0324; 0.7527 0.6933 0.2906; 0.4976 0.5001 0.7913", "H": "0.6947 0.0039 0.2118; 0.7495 0.5646 0.2819"}}, "run_times": ["a search with the learned potential PET-MAD (50 atoms): 519 s on 16 vCPUs (AMD EPYC).", "a search with the learned potential PET-MAD (50 atoms): 424 s on 32 vCPUs (AMD EPYC).", "PBEsol relaxation in VASP, 7 runs (50 atoms): 152 to 700 s each on 32 vCPUs (AMD EPYC, Intel Xeon).", "PBEsol forces on displaced atoms in VASP, 13 runs (50 atoms): 1,227 to 3,079 s each on 32 vCPUs (AMD EPYC, Intel Xeon).", "r²SCAN+rVV10 relaxation in VASP, 2 runs (50 atoms): 806 to 1,314 s each on 32 vCPUs (AMD EPYC).", "PBEsol permittivity and Born charges by perturbation theory in VASP, 2 runs (50 atoms): 1,775 to 2,050 s each on 32 vCPUs (AMD EPYC).", "r²SCAN+rVV10 forces on displaced atoms in VASP, 9 runs (50 atoms): 903 to 2,557 s each on 32 vCPUs (AMD EPYC, Intel Xeon).", "r²SCAN+rVV10 relaxation under constant forces in VASP, 2 runs (50 atoms): 1,394 to 1,460 s each on 32 vCPUs (AMD EPYC, Intel Xeon).", "r²SCAN+rVV10 levels on a fine mesh in VASP (50 atoms): 1,180 s on 32 vCPUs (AMD EPYC).", "PBEsol relaxation under constant forces in VASP, 2 runs (50 atoms): 366 to 498 s each on 32 vCPUs (AMD EPYC, Intel Xeon).", "PBEsol levels on a fine mesh in VASP, 2 runs (50 atoms): 858 to 1,081 s each on 32 vCPUs (AMD EPYC).", "LDA relaxation in VASP (50 atoms): 414 s on 32 vCPUs (AMD EPYC).", "LDA forces on displaced atoms in VASP, 4 runs (50 atoms): 332 to 2,158 s each on 32 vCPUs (AMD EPYC, Intel Xeon).", "LDA permittivity and Born charges by perturbation theory in VASP (50 atoms): 2,151 s on 32 vCPUs (AMD EPYC).", "LDA relaxation under constant forces in VASP, 2 runs (50 atoms): 322 to 367 s each on 32 vCPUs (AMD EPYC, Intel Xeon).", "LDA levels on a fine mesh in VASP (50 atoms): 1,110 s on 32 vCPUs (AMD EPYC).", "HSE06 single point in VASP (50 atoms): 1,660 s on 32 vCPUs (AMD EPYC).", "dielectric-dependent hybrid single point in VASP (50 atoms): 949 s on 32 vCPUs (AMD EPYC)."]}